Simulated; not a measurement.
{"formula": "MgGa2GeN4", "space_group": "I-42m", "property": "second-order optical susceptibility", "method": {"name": "r²SCAN perturbation theory to third order, for the electrons at low frequency with the ions held", "program": "The DFT code, with our own scripts for the figures over directions", "known_error": "In our tests on 17 crystals with gaps over 1.5 eV in r²SCAN, a main entry was typically 15% from the one measured with infrared light and at worst 3 times it, in NaNO₂, and small entries were far rougher."}, "notes": ["The response has local fields but no excitons, and keeps r²SCAN's own gap, which is about 2.6 eV on its k-mesh, though a mesh can miss the band edges.", "d is half of χ⁽²⁾, in Voigt's notation with x, y and z along a, b and c. Symmetry, and Kleinman's at low frequency, gives the entries that aren't listed, and all change sign in the inverted crystal.", "A powder's d is Kurtz and Perry's root mean square over orientations, which ignores phase matching. The largest d is a size, without its sign.", "Miller's ratio is the powder's d over the cube of the mean linear susceptibility.", "A direction in square brackets is a lattice vector's.", "The remaining notes are on the crystal's structure and ground state.", "The gap in r²SCAN is typically 20 to 30% too narrow, by our tests."], "values": {"powder_d_pm_per_V": 4.24, "largest_d_with_pump_and_harmonic_polarised_alike_pm_per_V": 5.8, "light_polarised_for_that_d": "along [221]", "d_pm_per_V": {"d14": -5.02}, "refractive_indices_for_light_polarised": {"across c": 2.254, "along c": 2.287}, "miller_ratio_pm_per_V": 0.06}, "structure": {"cell": {"a": 4.574, "c": 8.815}, "sites": [["Mg", "2a", 0, 0, 0], ["Ga", "4d", 0, 0.5, 0.25], ["Ge", "2b", 0, 0, 0.5], ["N", "8i", 0.2319, 0.2319, 0.3742]], "relaxed_in": "r²SCAN", "starting_structure": "a calculated one from the Alexandria database"}, "ground_state": {"method": "r²SCAN", "program": "dft", "energy_above_hull_meV_per_atom": 24, "magnetic_order": "none"}, "run_times": {"this_property": ["r²SCAN DFPT Raman tensors and χ⁽²⁾ with their ground state (8 atoms, 5×5×5 k-mesh, 7×7×7 k-mesh for the density and further k-points of its own for the field's response): 43 s on 16 vCPUs (AMD EPYC)."]}}